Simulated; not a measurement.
{"formula": "Cs2NiCdH6", "space_group": "Fm-3m", "property": "band gap", "method": {"name": "HSE06, without phonons or spin–orbit coupling, but for the values that name the coupling", "program": "dft", "known_error": "In our tests on eight compounds of Cr, Fe, Co or Ni without moments, HSE06's gap was always wider than the measured one, by 0.5 to 2.3 eV, about as much as it lay above plain r²SCAN's."}, "values": {"band_gap_eV": 2.36, "gap_type": "direct", "valence_top_at": "L", "conduction_bottom_at": "L", "least_direct_gap_eV": 2.36, "band_gap_with_spin_orbit_eV": 2.3}, "structure": {"cell": {"a": 8.854}, "sites": [["Cs", "8c", 0.25, 0.25, 0.25], ["Ni", "4a", 0, 0, 0], ["Cd", "4b", 0.5, 0.5, 0.5], ["H", "24e", 0.1709, 0, 0]], "relaxed_in": "r²SCAN", "starting_structure": "a calculated one from the Alexandria database"}, "ground_state": {"method": "r²SCAN", "program": "dft", "energy_above_hull_meV_per_atom": 78, "band_gap_eV": 1.99, "magnetic_order": "none"}, "notes_on_the_results": {"notes": ["The gap with spin–orbit coupling is HSE06's, less the 0.06 eV that the coupling takes from the gap in r²SCAN on this structure."]}, "run_times": {"this_property": ["HSE06 single point with band energies (10 atoms, 4×4×4 k-mesh, bands at 1 k-point): 3 s on 16 vCPUs (AMD EPYC).", "r²SCAN+SOC single point with band energies (10 atoms, 4×4×4 k-mesh, with a search for the band edges over many further k-points): 12 s on 16 vCPUs (Intel Xeon).", "Together these used 4.0 vCPU-minutes.", "Of these, the runs added for a study of the band edges with spin–orbit coupling (methods run: r²SCAN+SOC) used 3.2 vCPU-minutes.", "A calculation may also rest on runs that weren't added for it."]}}